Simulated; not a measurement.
{"formula": "LuNiSi3", "space_group": "Cmmm", "property": "relaxed structure and ground state", "method": {"name": "HSEsol", "program": "dft", "in_general": "The crystal is relaxed with density functional theory in a plane-wave PAW code, using HSEsol, a hybrid of PBEsol with a quarter of exact exchange at short range, with spin. DFT starts from a learned potential's guess (PET-MAD or PET-OMat) where that lies near the starting structure, and from the starting structure too where the guess goes far. A few collinear magnetic orders are tried wherever a moment survives, and the relaxation keeps the starting symmetry unless such an order lowers it. All this is at 0 K, for perfectly ordered crystals, without zero-point energy, spin–orbit coupling, a Hubbard U or long-range dispersion forces. Here r²SCAN relaxes each crystal first and searches its magnetic orders. HSEsol then relaxes it again on a coarser k-mesh, and its energy is corrected to the usual mesh by the change that r²SCAN shows between the two. In HSE06, where we tested it, that leaves an error of about 2 meV per atom in an insulator, and up to 20 in a metal. Where both functionals give a crystal no moments and a gap of over 0.15 eV, and r²SCAN shows that the coarser mesh displaces its structure, that is corrected in the same way.", "caveats": ["Elemental Ni's magnetic order and energy are in doubt, since its d orbitals have several states. In our tests in HSE06, a ferromagnet of lower symmetry lay 0.05 eV per atom below the cubic one that was compared.", "HSEsol keeps HSE06's screening length, which HSE06's authors chose partly by its agreement with 13 solids' measured band gaps."]}, "notes": ["HSEsol began from r²SCAN's result, and ran on a coarser k-mesh. Its energy is corrected to the usual mesh by the change that r²SCAN shows between the two, which in a metal leaves it uncertain by 5 to 20 meV per atom.", "Elemental Ni's magnetic order and energy are in doubt, since its d orbitals have several states. In our tests in HSE06, a ferromagnet of lower symmetry lay 0.05 eV per atom below the cubic one that was compared."], "values": {"volume_Å3_per_atom": 15.31, "density_g_per_cm3": 6.9, "formation_energy_eV_per_atom": -0.755, "band_gap_eV": 0.0, "magnetic_order": "none"}, "structure": {"cell": {"a": 3.85, "b": 20.643, "c": 3.852}, "sites": [["Lu", "4i", 0, 0.1693, 0], ["Ni", "4j", 0, 0.3891, 0.5], ["Si", "4i", 0, 0.4434, 0], ["Si", "4j", 0, 0.0567, 0.5], ["Si", "4j", 0, 0.2822, 0.5]], "relaxed_in": "HSEsol", "starting_structure": "a calculated one, made by putting other elements into a structure from the Materials Project or the Crystallography Open Database and relaxing it with the learned potential PET-OMat", "before_relaxation": {"space_group": "Cmmm", "cell": {"a": 3.9, "b": 20.85, "c": 3.896}, "sites": [["Lu", "4i", 0, 0.1686, 0], ["Ni", "4j", 0, 0.3879, 0.5], ["Si", "4i", 0, 0.4437, 0], ["Si", "4j", 0, 0.0565, 0.5], ["Si", "4j", 0, 0.2814, 0.5]]}}, "notes_on_the_results": {"notes": ["Relaxed LuNiSi₃: space group Cmmm, 10 atoms in the primitive cell, 15.31 Å³ per atom, 6.90 g/cm³", "Neighbours: Lu has 10 Si (4 at 2.90 and 6 at 3.02 Å) and 4 Ni at 2.98 Å. Ni has 5 Si (1 at 2.21 and 4 at 2.23 Å) and 4 Lu at 2.98 Å. Si1 has 2 Ni at 2.23 Å, 1 Si at 2.34 Å and 2 Lu at 3.02 Å [4 more Si at 2.72 Å]. Si2 has 2 Ni at 2.23 Å, 1 Si at 2.34 Å and 2 Lu at 3.02 Å [4 more Si at 2.72 Å]. Si3 has 1 Ni at 2.21 Å, 2 Si at 2.34 Å and 6 Lu (4 at 2.90 and 2 at 3.02 Å). The shortest Lu–Lu distance is 3.85 Å and Ni–Ni 3.85 Å.", "Formation energy: −0.755 eV per atom, from hcp Lu (space group P6_3/mmc, ferromagnetic in the lowest state that our search found in HSEsol, unlike the real metal), ferromagnetic fcc Ni (space group Fm-3m) and Si (space group Fd-3m).", "Magnetism: no moments. No lower state with moments came from a search in r²SCAN, or from a start with high spins in HSEsol.", "r²SCAN had relaxed the crystal to 15.62 Å³ per atom.", "Band gap (HSEsol): none, so it is a metal."]}, "run_times": {"this_calculation": ["The learned potential PET-OMat, first guess at the structure, which DFT may not use (10 atoms): 8 s on 4 vCPUs (AMD EPYC).", "r²SCAN single point, 7 runs (10 atoms): from 9 s (100 k-points) to 39 s (640 k-points) on 4 vCPUs (Intel Xeon), summing to 2.7 min.", "r²SCAN relaxation, 2 runs (10 atoms): 10 s (640 k-points, 4 steps) and 11 s (240 k-points, 5 steps) on 16 vCPUs.", "HSEsol single point, 3 runs (10 atoms, 100 k-points): from 92 s (spin-polarised) to 97 s on 16 vCPUs (AMD EPYC), summing to 4.7 min.", "HSEsol relaxation (10 atoms, 100 k-points, 6 steps): 5.5 min on 16 vCPUs (Intel Xeon).", "Together these used 3.0 vCPU-hours."]}}